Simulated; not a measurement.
{"formula": "KAgAuBr6", "space_group": "P1", "property": "band gap", "method": {"name": "HSE06, without phonons or spin–orbit coupling, but for the values that name the coupling", "program": "dft", "known_error": "We have no test on such magnets, and in our tests on 44 magnetic insulators of 3d metals HSE06 missed the measured gap by 0.7 eV on average."}, "notes": ["The least direct gap is taken within one spin.", "HSE06's band edges were sought on its k-mesh, at points where the ground state's bands lie at or near their edges, and where its own levels pointed to a narrower gap. So a place that symmetry doesn't fix is usually taken from those bands, and is only rough.", "That is with the moments along c, and is only an estimate, since a magnet's band edges may be other states in the two methods.", "Coordinates of k are in the reciprocal axes of the conventional cell.", "The remaining notes are on the crystal's structure and ground state.", "r²SCAN+rVV10 can choose the wrong magnetic order, or give one to a crystal that really has none."], "caution": "The crystal's structure or ground state is in some doubt; see the notes after the results.", "values": {"band_gap_eV": 1.03, "gap_type": "between opposite spins", "valence_top_at": "near k = (0.26, −0.27, 0.23)", "conduction_bottom_at": "zone-boundary point k = (0.5, 0, −0.5)", "least_direct_gap_eV": 1.48, "least_direct_gap_at": "zone-boundary point k = (0.5, 0, −0.5)", "band_gap_with_spin_orbit_eV": 1.03, "sizes_of_the_largest_moments_within_atomic_spheres_μB": {"Ag": 0.3, "Br": 0.18}}, "structure": {"cell": {"a": 6.435, "b": 6.959, "c": 7.503, "alpha": 82.55, "beta": 105.49, "gamma": 115.61}, "sites": [["K", "1a", 0, 0, 0], ["Ag", "1a", 0.7494, 0.3669, 0.2485], ["Au", "1a", 0.417, 0.4286, 0.5609], ["Br", "1a", 0.1247, 0.5897, 0.1411], ["Br", "1a", 0.3862, 0.1289, 0.393], ["Br", "1a", 0.4596, 0.7072, 0.7509], ["Br", "1a", 0.5623, 0.1356, -0.0387], ["Br", "1a", 0.8031, 0.652, 0.487], ["Br", "1a", 1.0141, 0.2125, 0.5973]], "relaxed_in": "r²SCAN+rVV10", "starting_structure": "a calculated one from the Alexandria database"}, "ground_state": {"method": "r²SCAN+rVV10", "program": "dft", "energy_above_hull_meV_per_atom": 77, "band_gap_eV": 0.33, "band_gap_with_spin_orbit_eV": 0.33, "magnetic_order": "ferromagnetic", "kind_of_order_is_decided_in_this_method": false}, "notes_on_the_results": {"notes": ["The valence top is in the majority spin, and the conduction bottom in the other.", "Spin–orbit coupling doesn't change the gap in r²SCAN+rVV10 on this structure, and so is taken not to change HSE06's.", "The remaining notes are on the crystal's structure and ground state.", "The crystal's relaxation moved far from the starting structure.", "The magnetic order is undecided, since the lowest states are too close to rank with confidence."]}, "run_times": {"this_property": ["HSE06 single point with band energies (9 atoms, 36 k-points, bands at 10 k-points, spin-polarised): 1.7 min on 16 vCPUs (Intel Xeon)."]}}